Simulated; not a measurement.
{"formula": "InS", "space_group": "Pnnm", "property": "barrier to an ion's migration", "of": {"ion": "S", "charge": -2, "mechanism": "vacancy", "path": "the easiest that leads in all three directions"}, "method": {"name": "r²SCAN in a supercell, on paths from nudged elastic bands in the learned potential PET-MAD", "program": "The DFT code, with UPET 0.3.1 and ASE 3.30 for the paths", "known_error": "For doubly charged ions in crystals without moments we have compared only four barriers with measurements, which plain r²SCAN missed by 0.1 to 0.3 eV, three of them too low."}, "notes": ["The barrier is the least energy, above the lowest form of one isolated vacancy, at which the hops that were found join into one network in three directions. The energy to make the vacancy, its binding to other defects, and zero-point motion are left out.", "The supercell has 64 atoms and repeats every 12.3 Å, with the crystal's lattice held. The vacancy is made by removing S²⁻, against a uniform background charge, so no polaron goes with it.", "The potential's own figures come from structures that the learned potential PET-MAD relaxed and DFT didn't. The potential was trained on r²SCAN, and has no notion of charge.", "Within one search, any second potential only recalculates the energies, with no atom moved, and its figures aren't given here.", "The search follows a limited number of forms and hops, and can miss a lower path.", "Fixed settings of the search for hops, unless a run says otherwise: BFGS relaxes the defect's forms to 0.015 eV/Å or for 150 steps, whichever comes first. Each hop is first relaxed halfway along, in up to 5 of the roomiest ways past the atoms in between. Only hops that may bear on a barrier, and a few more, get a band, by one of those ways. Another way gets one only if its middle lies below that band's top, so a lower way can be missed. A band starts with 5 to 9 images between its ends, and has springs of 1 eV/Å² and the improved tangent. FIRE moves it to 0.3 eV/Å or for 25 steps, and then, with its top image climbing and looser limits for the others, to 0.04 eV/Å or for 80 steps. A band that passes a resting place is split there. A top image that hasn't settled is then moved on its own, by BFGS. A hop is given up if its ends relax to other places, if over 0.12 eV/Å is left on its top image, or if an atom jumps over 2.2 Å between images. In a larger cell BFGS relaxes each form and saddle to 0.01 eV/Å or for 110 steps, with a saddle kept from moving along its unstable mode, or along its band if none is found. It counts as lost there if its fastest atom's distance to one of its 4 nearest neighbours changes by over 0.3 Å. Any band still running 120 minutes into the search is stopped, and so is any relaxation at 180 minutes.", "Fixed settings of the denser bands in PET-MAD: up to 12 hops that still have no saddle, and may decide the easiest path or the barrier that was asked for, get such bands from two starts, and keep the lower. Those have 7 to 35 images between their ends, whatever number the run has set, and springs of 5 eV/Å². FIRE moves them whole for up to 250 steps, and only then do their top images climb, by BFGS. They are given up 220 minutes into the search, and in this potential the search's other two limits on time are 180 minutes longer than usual.", "Fixed settings of DFT's correction of a hop: it takes up to 10 quasi-Newton steps, which start from the potential's force constants and move no atom over 0.2 Å. They end once the next is predicted to change the energy by under 0.02 eV, or 0.06 after the last that is allowed, and that change is added. A saddle whose first forces reach 0.15 eV/Å (rms) is also tested by a step off it, if any step is left.", "The remaining notes are on the crystal's structure and ground state.", "The gap in r²SCAN is typically 20 to 30% too narrow, by our tests."], "caution": "Some of these results are doubtful; see the notes after them.", "values": {"barrier_in_all_three_directions_eV": 1.29, "hops_calculated_in_DFT": [{"between": "two S sites", "length_Å": 3.68, "saddle_above_the_lowest_form_eV": 0.62}, {"between": "two S sites", "length_Å": 3.33, "direction": "in the ab plane", "saddle_above_the_lowest_form_eV": 1.29}], "neighbours_of_the_moving_ion": {"at_the_limiting_saddle": "4 In at 2.85 Å", "nearest_other_atom_there": "In at 3.92 Å", "nearest_In_there_had_they_not_moved": "2.95 Å", "nearest_In_when_it_is_on_its_lattice_site": "3 at 2.53 to 2.56 Å"}, "by_the_learned_potential_alone": {"barrier_in_all_three_directions_without_size_correction_eV": null, "energies_along_the_limiting_hop_without_size_correction_eV": [0.01, 0.47, 1.04, 1.46, 1.02, 0.41, 0.0], "limiting_hop_bows_by_Å": 0.0}}, "structure": {"cell": {"a": 4.706, "b": 10.657, "c": 3.964}, "sites": [["In", "4g", 0.124, 0.1194, 0], ["S", "4g", 0.042, 0.6552, 0]], "relaxed_in": "r²SCAN", "starting_structure": "a calculated one from the Materials Project"}, "ground_state": {"method": "r²SCAN", "program": "dft", "energy_above_hull_meV_per_atom": 0, "magnetic_order": "none"}, "notes_on_the_results": {"notes": ["The barrier isn't corrected for the strain between the defect and its periodic copies, which is often worth 0.1 eV. The potential's correction, from a cell of 320 atoms (21.3 Å), wasn't applied, since the potential misses r²SCAN's energy for a form or saddle here by over 0.2 eV. With the larger cell's energies, the potential's own barrier would go from 1.46 to 1.36 eV. No elastic band was run there, and its forms and saddles were only relaxed again, so one of them may have turned into another.", "On the potential's vacancy and saddle, r²SCAN found forces of 0.16 eV/Å (rms). Relaxing them in r²SCAN moved atoms by up to 1.20 Å. That took 8 steps for the vacancy and 1 step for the saddle.", "Of 5 candidate hops, the potential has a finished band for 4. With no correction for the cell's size, it has the limiting hop's top at 1.46 eV. The lowest hops that this calculation left to the potential are one of 3.96 Å along c, with its top at 1.43 eV; one of 4.71 Å along a, at 2.78 eV. Those with no finished band include one of 5.18 Å, whose roughly relaxed middle lies at 3.51 eV.", "The easiest path, which crosses the crystal in the ac plane, takes 0.62 eV, by a calculation that rests partly on structures which only the potential relaxed.", "The potential's own barrier has no value, since the top of a hop that may decide the barrier changes from 0.91 to 0.60 eV between supercells of 64 and 320 atoms. Taken as they stand, its energies give 1.46 eV in this supercell.", "The remaining notes are on the crystal's structure and ground state.", "The crystal's relaxation began in space group P2_1/c with 8 atoms in the primitive cell, and ended within 0.03 Å of the higher symmetry of space group Pnnm."]}, "run_times": {"this_property": ["The learned potential PET-MAD, relaxations and nudged elastic bands for a vacancy's hops, then single points of the smaller cell in PET-OMat (63 atoms, at least 4 paths, minima and saddles relaxed again with 319 atoms): 4.0 min on 16 vCPUs (AMD EPYC).", "The learned potential PET-MAD, finite-difference Hessian to precondition DFT's steps, 3 runs (63 atoms): 44 to 60 s each on 4 vCPUs (AMD EPYC), summing to 2.7 min.", "r²SCAN single point, 13 runs (63 atoms, 1 k-point, charged cell): 32 to 61 s each on 4 vCPUs (Intel Xeon), summing to 9.3 min.", "Together these used 1.9 vCPU-hours."]}}